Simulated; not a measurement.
{"formula": "Ca2Bi2O5", "space_group": "P2_1/c", "property": "band gap under pressure", "method": {"name": "r²SCAN, from cells of slightly less and more volume with the shape and atoms relaxed, at 0 K", "program": "dft", "known_error": "In our tests of r²SCAN on nine mostly stiff crystals without moments, the gap's dE/d ln V was on average 1.0 eV from the measured one and its dE/dP 7 meV per GPa, though a soft crystal's error per GPa can be many times that."}, "notes": ["The slopes leave out spin–orbit coupling, which can change them.", "The remaining notes are on the crystal's structure and ground state.", "With spin–orbit coupling a gap in r²SCAN is usually too narrow, so it needn't be nearer the real one than the gap without."], "caution": "Some of these results are doubtful; see the notes after them.", "values": {"gap_slope_with_pressure_meV_per_GPa": null, "gap_slope_with_log_volume_eV": null, "least_direct_gap_slope_with_log_volume_eV": null, "hydrostatic_bulk_modulus_GPa": 47.4}, "structure": {"cell": {"a": 7.034, "b": 6.665, "c": 6.243, "beta": 104.15}, "sites": [["Ca", "4e", 0.3892, 0.0811, 0.2093], ["Bi", "4e", 0.1235, 0.6187, 0.2297], ["O", "2a", 0, 0, 0], ["O", "4e", 0.3104, 0.6779, 0.9396], ["O", "4e", 0.3339, 0.1041, 0.8197]], "relaxed_in": "r²SCAN", "starting_structure": "a guess, made by putting other elements into another crystal's structure, and relaxing or resizing it with learned potentials"}, "ground_state": {"method": "r²SCAN", "program": "dft", "energy_above_hull_meV_per_atom": 51, "band_gap_eV": 2.35, "band_gap_with_spin_orbit_eV": 2.2, "magnetic_order": "none"}, "notes_on_the_results": {"notes": ["With 2% less and more volume (steps of 0.02 in ln V), and the shape and atoms relaxed, the pressure changes by +1.04 and −0.86 GPa, which is a bulk modulus of 47.4 GPa. Each 1% of volume changes a by 0.61%, b by 0.01% and c by 0.17%, and the angles too.", "The r²SCAN gap changes by −13 meV when squeezed and by +32 meV when stretched. Those make no single slope. The squeezed side alone gives a dE/d ln V of 0.63 eV and the stretched side 1.60, and neither counts as a result.", "The least direct gap changes by −13 meV when squeezed and by +32 meV when stretched. Those make no single slope. The squeezed side alone gives a dE/d ln V of 0.63 eV and the stretched side 1.60, and neither counts as a result.", "The remaining notes are on the crystal's structure and ground state.", "Another structure of this formula, one from the Materials Project in space group P-1, lies 44 meV per atom below the crystal.", "Without spin–orbit coupling, a wide gap in r²SCAN of an oxide of Bi is typically within about 10% of the measured edge of absorption."]}, "run_times": {"this_property": ["r²SCAN relaxation in a fixed cell, 9 runs (18 atoms, 150 k-points): from 11 s (1 step) to 46 s (6 steps) on 16 vCPUs (AMD EPYC), summing to 3.8 min.", "r²SCAN single point with band energies, 3 runs (18 atoms, 36 k-points): from 8 s to 12 s (both of those: bands at 59 k-points) on 16 vCPUs (AMD EPYC), summing to 32 s.", "Together these used 70 vCPU-minutes."]}}